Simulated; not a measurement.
{"formula": "CuZn(SO4)2", "space_group": "C2/m", "property": "phonon spectrum", "method": {"name": "harmonic phonons by finite displacements in r²SCAN", "program": "Our DFT code for the forces and phonopy 4.13 for the interpolation, with our own scripts for the force constants and sums", "known_error": "In our tests of r²SCAN, 11 of 136 crystals with a measured structure had an imaginary mode, and in 7 crystals whose lowest mode was at 20i to 73i cm⁻¹, VASP's lay within 9 cm⁻¹ of it."}, "notes": ["The force constants are from frozen waves at 8 distinct wavevectors, on a superlattice that is at least 9 Å across.", "Its magnetic state has less symmetry than its space group, as has any distortion that comes with it, which can split modes, and where it makes two kinds of one named point, the softer is listed.", "The LO–TO splitting is from Born charges and ε∞ found by perturbation theory in our DFT code with PBEsol+U, on the crystal as relaxed in PBEsol+U, with a U of 7 eV on Cu, so the longitudinal modes and the highest frequency are less sure than the rest.", "The optical frequencies at Γ are without the shift of the longitudinal modes.", "The zone's boundary is listed only where a wave doubles the cell.", "The dispersion's lines are in the reciprocal axes of the conventional cell, and run from Γ up to the wave that doubles the primitive cell. A point with * is interpolated, which is least sure for the lowest branches, and can make a real mode imaginary. At ζ = 0 the longitudinal modes have their shift for that direction. On a superlattice under 10 Å across, a low mode with * can be off by half or more, as one was in our test of HfVGe. The moments make some equivalent directions unlike. Each line is only one of those, and its indices don't say which.", "A negative frequency is an imaginary one.", "Wavevectors q are in the reciprocal axes of the conventional cell.", "The remaining notes are on the crystal's structure and ground state.", "r²SCAN can choose the wrong magnetic order, or give one to a crystal that really has none."], "caution": "Some of these results are doubtful; see the notes after them.", "structure": {"cell": {"a": 7.797, "b": 5.252, "c": 6.52, "beta": 92.27}, "sites": [["Cu", "2a", 0, 0, 0], ["Zn", "2c", 0, 0, 0.5], ["S", "4i", 0.3474, 0, 0.2535], ["O", "4i", 0.2404, 0, 0.062], ["O", "4i", 0.248, 0, 0.4385], ["O", "8j", 0.0409, 0.2689, 0.7461]], "relaxed_in": "r²SCAN", "starting_structure": "a calculated one, made by putting other elements into a structure from the Materials Project or the Crystallography Open Database and relaxing it with the learned potential PET-OMat"}, "values": {"has_imaginary_modes": true, "most_imaginary_frequency_cm-1": -47, "most_imaginary_at": "q = (0, 0, 1/2)", "highest_frequency_cm-1": 1237, "optical_frequencies_at_gamma_cm-1": [85, 102, 126, 143, 163, 164, 166, 207, 208, 214, 216, 237, 299, 341, 360, 453, 455, 457, 489, 568, 577, 594, 594, 667, 673, 967, 992, 997, 1022, 1084, 1089, 1157, 1211], "highest_longitudinal_frequency_at_gamma_cm-1": 1237, "frequencies_at_zone_boundary_cm-1": {"q = (0, 0, 1/2)": [-47, 72, 84, 88, 111, 117, 118, 147, 154, 157, 200, 222, 253, 256, 260, 264, 353, 375, 448, 450, 471, 477, 572, 574, 590, 597, 680, 683, 980, 994, 995, 1007, 1091, 1094, 1214, 1231], "q = (1, 0, 0)": [41, 78, 86, 91, 147, 151, 158, 166, 167, 169, 177, 206, 235, 253, 260, 262, 295, 333, 423, 469, 488, 500, 560, 578, 594, 601, 674, 678, 975, 992, 1001, 1034, 1108, 1154, 1203, 1210], "q = (1, 0, 1/2)": [47, 90, 137, 138, 140, 145, 150, 156, 169, 170, 174, 176, 229, 246, 247, 261, 302, 329, 455, 462, 477, 493, 568, 572, 593, 599, 672, 680, 990, 996, 996, 1018, 1120, 1152, 1193, 1207], "q = (1/2, 1/2, 0)": [82, 90, 93, 98, 143, 151, 166, 171, 176, 202, 205, 219, 230, 235, 252, 286, 305, 349, 455, 462, 476, 479, 577, 577, 585, 599, 656, 686, 972, 984, 1046, 1052, 1088, 1167, 1176, 1204], "q = (1/2, 1/2, 1/2)": [91, 99, 113, 118, 128, 132, 146, 168, 201, 205, 215, 220, 227, 232, 265, 267, 296, 346, 461, 466, 469, 477, 575, 576, 591, 591, 673, 678, 975, 982, 1052, 1056, 1081, 1129, 1193, 1208]}, "dispersion_cm-1": {"(ζ, 0, 0)": {"ζ = 0": [0, 0, 0, 85, 102, 126, 144, 164, 165, 167, 208, 214, 216, 219, 237, 320, 341, 367, 453, 455, 457, 496, 569, 577, 593, 606, 667, 673, 967, 997, 998, 1022, 1089, 1135, 1211, 1217], "ζ = 5/12*": [-22, 59, 82, 85, 102, 138, 145, 159, 164, 176, 185, 209, 225, 232, 252, 301, 316, 358, 433, 469, 475, 493, 567, 577, 593, 605, 657, 688, 969, 996, 999, 1027, 1094, 1148, 1200, 1219], "ζ = 1/2*": [-21, 69, 83, 98, 101, 137, 151, 160, 163, 177, 179, 206, 230, 236, 254, 293, 310, 354, 430, 472, 479, 492, 565, 577, 593, 605, 657, 689, 970, 996, 999, 1029, 1096, 1151, 1198, 1218], "ζ = 1": [41, 78, 86, 91, 147, 151, 158, 166, 167, 169, 177, 206, 235, 253, 260, 262, 295, 333, 423, 469, 488, 500, 560, 578, 594, 601, 674, 678, 975, 992, 1001, 1034, 1108, 1154, 1203, 1210]}, "(0, ζ, 0)": {"ζ = 0": [0, 0, 0, 85, 102, 142, 145, 163, 164, 207, 208, 212, 216, 237, 254, 299, 341, 361, 453, 455, 457, 489, 575, 577, 593, 594, 667, 673, 967, 992, 997, 1084, 1089, 1157, 1164, 1211], "ζ = 1/6*": [-25, 39, 72, 87, 131, 145, 154, 160, 160, 197, 214, 215, 221, 240, 252, 297, 332, 356, 456, 457, 458, 488, 575, 575, 592, 595, 667, 673, 966, 994, 1009, 1083, 1087, 1158, 1165, 1209], "ζ = 1/2*": [61, 86, 102, 119, 150, 151, 160, 168, 193, 195, 214, 227, 233, 234, 256, 288, 292, 336, 454, 457, 476, 486, 564, 574, 590, 603, 672, 672, 980, 980, 1046, 1075, 1083, 1161, 1173, 1198], "ζ = 1": [41, 78, 86, 91, 147, 151, 158, 166, 167, 169, 177, 206, 235, 253, 260, 262, 295, 333, 423, 469, 488, 500, 560, 578, 594, 601, 674, 678, 975, 992, 1001, 1034, 1108, 1154, 1203, 1210]}, "(0, 0, ζ)": {"ζ = 0": [0, 0, 0, 85, 102, 126, 146, 164, 166, 197, 208, 214, 216, 220, 237, 303, 341, 380, 453, 455, 457, 490, 568, 577, 593, 594, 673, 686, 967, 992, 997, 1023, 1089, 1098, 1211, 1225], "ζ = 1/4*": [-33, 44, 62, 77, 109, 128, 132, 150, 160, 178, 199, 221, 233, 243, 245, 290, 348, 377, 450, 453, 462, 485, 570, 576, 591, 596, 676, 685, 972, 993, 996, 1016, 1090, 1096, 1213, 1228], "ζ = 1/2": [-47, 72, 84, 88, 111, 117, 118, 147, 154, 157, 200, 222, 253, 256, 260, 264, 353, 375, 448, 450, 471, 477, 572, 574, 590, 597, 680, 683, 980, 994, 995, 1007, 1091, 1094, 1214, 1231]}}, "density_of_states": {"bin_width_cm-1": 100, "percent_of_modes": [7, 22, 15, 5, 11, 10, 7, 0, 0, 6, 8, 6, 3], "percent_imaginary": 0.2}, "mean_frequency_cm-1": null, "zero_point_energy_meV_per_atom": null, "vibrational_entropy_J_per_K_mol_atoms": null, "isochoric_heat_capacity_J_per_K_mol_atoms": null}, "ground_state": {"method": "r²SCAN", "program": "our DFT code", "energy_above_hull_meV_per_atom": 17, "magnetic_order": "antiferromagnetic"}, "notes_on_the_results": {"notes": ["There are imaginary modes at 1 of the 8 wavevectors that were calculated. The lowest calculated mode is 47i cm⁻¹ at q = (0, 0, 1/2). It has 58% of its kinetic energy on O, 25% on Zn and 16% on S, and moves the atoms mostly along b. O moves furthest. So the crystal would distort at 0 K, unless zero-point motion prevents it. Heat can make such a structure stable, which harmonic phonons can't show.", "The sums over the modes don't count as values, since they need every mode to be real. With every imaginary mode, which is 0.2% of all, taken as a real one of the same size, the sums over the zone give a mean frequency of 489 cm⁻¹, a zero-point energy of 90.9 meV per atom, and at 298 K an entropy of 17.6 and a heat capacity of 16.3 J/(K·mol of atoms). The lowest gap in the spectrum runs from 380 to 423 cm⁻¹.", "The forces are those of its calculated antiferromagnetic order at 0 K.", "The remaining notes are on the crystal's structure and ground state.", "The crystal lies 17 meV per atom above another structure of this formula, one built by analogy with a form of CuMgS₂O₈, in space group P2_1/c.", "Without a U, the gap in r²SCAN of a compound with moments on an open d shell can be several times too narrow."]}, "run_times": {"this_property": ["Our DFT code, r²SCAN single point, 178 runs (spin-polarised): from 38 s (24 atoms, 240 k-points) to 6.0 min (48 atoms, 120 k-points) on 16 vCPUs, summing to 7.6 h.", "Our DFT code, PBEsol+U single point, 3 runs (24 atoms, spin-polarised): from 8 s (40 k-points) to 45 s (160 k-points) on 16 vCPUs (Intel Xeon), summing to 64 s.", "Our DFT code, PBEsol+U single point, 2 runs (24 atoms, 24 k-points, spin-polarised, light settings): 19 to 21 s each on 4 vCPUs (Intel Xeon).", "Our DFT code, PBEsol+U search for the lowest filling of the orbitals, 2 runs (24 atoms, 12 k-points, spin-polarised, light settings): 12 to 15 s each on 4 vCPUs (Intel Xeon).", "Our DFT code, PBEsol+U relaxation (24 atoms, 40 k-points, spin-polarised, 11 steps): 25 s on 16 vCPUs (Intel Xeon).", "Our DFT code, PBEsol+U single point with band energies, 3 runs (24 atoms, 160 k-points, spin-polarised): from 22 s (bands at 15 k-points) to 56 s (bands at 155 k-points) on 16 vCPUs (Intel Xeon), summing to 1.8 min.", "Our DFT code, PBEsol+U DFPT permittivity and Born charges with their ground state (24 atoms, 60 k-points, further k-points of its own for the field's response, spin-polarised): 77 s on 16 vCPUs (Intel Xeon).", "phonopy, phonon spectrum and thermal properties from given force constants (12 atoms): 6 s on 4 vCPUs (AMD EPYC).", "phonopy, phonon density of states from given force constants (12 atoms): 3 s on 4 vCPUs (AMD EPYC).", "phonopy, phonon dispersion from given force constants (12 atoms): 1 s on 4 vCPUs (AMD EPYC).", "Together these used 123 vCPU-hours."]}}